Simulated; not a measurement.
{"fragment": "SiCl2N(CH3)2", "formula": "SiC2H6NCl2", "face": "NbSi₂(10-12)", "about": "Part of a network of reactions for the thermal atomic layer deposition of NbSi2 on itself. The slab was cut from the crystal at rev-vdW-DF2's lattice (a = 4.810, c = 6.607 Å), and is 7.6 Å thick, with its lowest 52% of atoms held and Si outermost. In rev-vdW-DF2 it had the lowest surface energy, by only 1 to 3%, of 24 endings of 6 low-index faces that aren't polar, each in its smallest cell, at chemical potentials midway between those of the film's equilibria with its two neighbouring solids. In rev-vdW-DF2's tests of this slab with Cl, CO and an adatom, a finer k-mesh than the energies' moved an energy of adsorption by up to 0.006 eV (0.5%), a wider cell (where the site was the same) by 0.01 eV (1.0%), and more held layers by 0.03 eV (2.5%), where the percentages are of those energies' mean size.", "method": "Plane-wave PAW DFT. rev-vdW-DF2 made the structures and vibrations, from starts that learned potentials proposed, and r²SCAN+rVV10, optB88-vdW and RPBE are single points on those structures. optB88-vdW is close kin to rev-vdW-DF2, so their agreement shows little, and RPBE has no dispersion, so it binds large fragments too weakly. A star marks what is adsorbed. Each fragment is alone in its cell on a clean face, where a film that grows is crowded and rough. Energies are electronic, with no zero-point energy unless they say so. The slab is Nb27Si60, with its lowest 45 atoms held, in a cell of 1.53 nm² by 25 Å, with a dipole correction. Its k-mesh is 2×2 shifted for structures and 3×3 shifted for energies, which are extrapolated from a Gaussian smearing of 0.2 eV. Each energy had a search for lower electronic states. rev-vdW-DF2's also tested for a magnet, and the other methods have spin only where it found one. Free molecules and solids were relaxed in rev-vdW-DF2 too, in cells and meshes of their own, and each method has one cutoff for them and the slab. Atoms count as bonded within 1.22 times the sum of their covalent radii plus 0.1 Å, and hollows of different stacking aren't told apart. Wavenumbers are with the slab held still, so by the reduced mass the stretch of a bond to one of its atoms is too low, by up to about half where that atom is much the lighter.", "search": "The learned potential PET-MAD relaxed 112 starts, which were made by docking it at random sites. It then tried 96 changes to the lowest. Another learned potential relaxed 144 more starts. DFT relaxed 5 of the proposed structures.", "known_errors": ["Against 9 binding energies of H, O and small molecules on Ru, Rh and Ir, derived from measurements, the mean absolute error was 0.33 eV (29% of the mean size) in rev-vdW-DF2, 0.49 (43%) in r²SCAN+rVV10, 0.33 (29%) in optB88-vdW and 0.29 (25%) in RPBE. In rev-vdW-DF2, all of them were too strong. RPBE's error is mostly that of NH₃ and two alkanes, which it binds too weakly or not at all. In rev-vdW-DF2, 7 differences between them of over 0.2 eV (0.61 on average) were 25% off, and 100% had the right sign. So rev-vdW-DF2 missed our pass mark (0.2 eV and 25%, with differences under 50% off and 85% right in sign). Trends between faces are barely tested. No measured case had a halogen, a precursor or a large ligand, or was on Mo or a compound.", "A random 75 early fragments were searched again, about three times as hard and from another seed. In rev-vdW-DF2 that found a state over 0.1 eV lower (3% of a mean formation energy) in 6 of them, by at most 0.8 eV. The larger ones among them had had about 50 to 65 starts on PET-MAD, where later ones have 112."], "first_starts_that_became_something_else_on_PET-MAD": {"SiClN(CH3)2* + Cl*": 21, "SiN(CH3)2* + 2 Cl*": 2}, "formation_energy_eV": {"reaction": "2 CH4(g) + NH3(g) + SiH4(g) + 2 HCl(g) → SiCl2N(CH3)2* + 5.5 H2(g)", "rev-vdW-DF2": -1.88, "r²SCAN+rVV10": -1.78, "optB88-vdW": -1.96, "RPBE": 0.12, "range": "2.08 eV, 145% of their mean size (0.18 eV without RPBE)", "signs": "differ, but only by RPBE's"}, "in_rev-vdW-DF2": {"bonded": "N to 1 Si; Si to 1 Nb and 1 Si", "bonds_to_the_slab_Å": {"N5–Si(s)": [1.94], "Si10–Nb(s)": [2.62], "Si10–Si(s)": [2.67]}, "own_bonds_Å": {"C1–N5": 1.49, "N5–C6": 1.49, "N5–Si10": 1.94, "Si10–Cl11": 2.1, "Si10–Cl12": 2.11}, "bader_charge_e": -0.58, "bader_charges_e": {"C1": 0.29, "N5": -1.5, "C6": 0.27, "Si10": 1.65, "Cl11": -0.74, "Cl12": -0.75}, "work_function_eV": {"clean": 4.98, "with_it": 4.74}, "d_band_centre_of_the_bonded_atoms_when_clean_eV": 0.64, "largest_move_of_a_slab_atom_Å": 0.18, "poses_and_their_eV_above_it_on_the_structures_mesh": [["N to 1 Si; Si to 1 Nb and 1 Si", 0.0], ["N to 1 Si; Si to 1 Nb and 1 Si", 0.04], ["N to 1 Si; Si to 1 Nb and 1 Si; Cl to 1 Nb", 0.19], ["N to 1 Si; Si to 1 Nb and 1 Si; Cl to 1 Nb", 0.3], ["N to 1 Si; Si to 1 Nb and 1 Si; Cl to 1 Nb", 0.37]], "structure_Å": "C1 0.00 0.00 2.59; H2 -0.11 0.17 3.68; H3 0.27 -1.05 2.41; H4 0.79 0.65 2.20; N5 -1.29 0.29 1.91; C6 -2.33 -0.65 2.42; H7 -2.46 -0.50 3.50; H8 -3.29 -0.47 1.92; H9 -2.01 -1.69 2.22; Si10 -1.96 2.11 1.77; Cl11 -3.32 2.25 3.37; Cl12 -0.30 3.14 2.58; Si(s) -1.24 0.27 -0.03; Nb(s) -2.76 2.30 -0.71"}, "run_times": ["a search for a fragment's poses with the learned potential PET-MAD (99 atoms): 778 s on 16 vCPUs (AMD EPYC).", "relaxations with a learned potential, and not DFT (99 atoms): 28 s on one shared H100.", "rev-vdW-DF2 relaxation of a slab, 6 runs (87 to 99 atoms): 33 to 331 s each on 16 vCPUs (AMD EPYC, Intel Xeon).", "rev-vdW-DF2 single point on a slab, with a search for lower electronic states, 3 runs (87 to 99 atoms): 16 to 253 s each on 16 vCPUs (AMD EPYC).", "r²SCAN+rVV10 single point on a slab, with a search for lower electronic states, 2 runs (87 to 99 atoms): 89 to 152 s each on 16 vCPUs (AMD EPYC).", "optB88-vdW single point on a slab, with a search for lower electronic states, 2 runs (87 to 99 atoms): 48 to 58 s each on 16 vCPUs (AMD EPYC).", "RPBE single point on a slab, with a search for lower electronic states, 2 runs (87 to 99 atoms): 24 to 51 s each on 16 vCPUs (AMD EPYC).", "rev-vdW-DF2 force constants of an adsorbate by finite differences in the DFT code, 2 runs (99 atoms): 622 to 1,994 s each on 16 vCPUs (AMD EPYC, Intel Xeon)."]}